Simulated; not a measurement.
{"step": "Cu(hfac)(vtms)* → Cu(vtms)* + hfac*", "covered_by": "Al*, 29 in the cell, or 15.9 a nm²", "abbreviations": {"vtms": "vinyltrimethylsilane, SiC5H12", "hfac": "hexafluoroacetylacetonate, C5HO2F6"}, "face": "θ-CuAl₂(001)", "about": "Part of a network of reactions for the thermal atomic layer deposition of CuAl2 on itself. The slab was cut from the crystal at rev-vdW-DF2's lattice (a = 6.044, c = 4.870 Å), and is 7.1 Å thick, with its lowest 55% of atoms held and Al outermost. In rev-vdW-DF2 it had the lowest surface energy of 29 endings of 9 low-index faces that aren't polar, each in its smallest cell, at chemical potentials midway between those of the film's equilibria with its two neighbouring solids. In rev-vdW-DF2's tests of this slab with Cl, CO and an adatom, a finer k-mesh than the energies' moved an energy of adsorption by up to 0.07 eV (5.8%), a wider cell (where the site was the same) by 0.02 eV (1.8%), and more held layers by 0.10 eV (8.0%), where the percentages are of those energies' mean size. The film is taken to be this form of the crystal, though it may grow in another, or be amorphous.", "method": "Plane-wave PAW DFT in our DFT code. rev-vdW-DF2 made the structures and vibrations, from starts that learned potentials proposed, and r²SCAN+rVV10, optB88-vdW and RPBE are single points on those structures. optB88-vdW is close kin to rev-vdW-DF2, so their agreement shows little. RPBE has no dispersion, so it binds large fragments too weakly, to the slab and to each other. A star marks what is adsorbed. Energies are electronic, with no zero-point energy unless they say so. PET-MAD ran with D3 dispersion. The slab is Al80Cu30, with its lowest 60 atoms held, in a cell of 1.83 nm² by 30 Å, with a dipole correction. Its k-mesh is 2×2 shifted for structures and 3×3 for energies, which are extrapolated from a Gaussian smearing of 0.2 eV. Each energy had a search for lower electronic states. rev-vdW-DF2's also tested for a magnet, and the other methods have spin only where it found one. In a bond or a structure the slab's atoms are marked (s) and the layer's (l), and z is from the slab's highest atom under the layer alone. Atoms count as bonded within 1.22 times the sum of their covalent radii plus 0.1 Å, and hollows of different stacking aren't told apart. Wavenumbers are with the slab held still, so by the reduced mass the stretch of a bond to one of its atoms is too low, by up to about half where that atom is much the lighter. The layer is held still too, so the stretch of a heavy atom's bond to one of its light atoms can be several times too low. The layer serves as the surface. Its atoms stay near their places in the lowest arrangement found in which all touch the slab, and none of the slab's moves by over about 1.8 Å. Each energy is taken against that layer alone. Whatever the equation names is added to the whole layer. Whether such a layer would form, or last at a process's temperature, isn't tested here. Each reactant and product is at its lowest found, in a cell of its own with the whole layer. But Cu(hfac)(vtms)* was sought by landing the free molecule, so a lower form may lie behind a barrier. A path may pass through such a form, and the values still count from the given one.", "the_layer_alone_in_rev-vdW-DF2": {"copies_by_their_bonds": {"Al to 4 Al and 1 Cu": 9, "Al to 2 Al": 7, "Al to 1 Al": 7, "no bond to the slab": 3, "Al to 3 Al": 2, "Al to 3 Al and 1 Cu": 1}, "contacts_of_bonding_length_between_copies": {"Al–Al": 73}}, "search": "The learned potential PET-MAD began 32 scans, and refined the lowest. DFT tried 2 of its lowest paths, and a lower one may exist. Moves between sites are taken to be faster than the step.", "known_errors": ["Against 15 barriers of small molecules on Ru, Rh, Ir and NiAl, derived from measurements (three are those of functionals that match molecular beams, one of them RPBE), the mean absolute error was 0.41 eV (46% of the mean size) in rev-vdW-DF2, 0.50 (55%) in r²SCAN+rVV10, 0.35 (39%) in optB88-vdW and 0.16 (18%) in RPBE. On average rev-vdW-DF2 put the 7 from the gas 0.56 eV (77%) too low, the 5 splittings on the surface 0.29 eV (31%) too low and the 3 recombinations 0.28 eV (22%) too high. In rev-vdW-DF2, 29 differences between them of over 0.2 eV (0.87 on average) were 58% off, and 86% had the right sign. So rev-vdW-DF2 missed our pass mark (0.2 eV and 25%, with differences under 50% off and 85% right in sign). RPBE met it. Trends between faces are barely tested. No measured case had a halogen, a precursor or a large ligand, or was on Mo or a silicide.", "In all 26 whole reactions that were checked against tabulated enthalpies (of metal halides, carbonyls and RuO₄), all four methods put the way from the gaseous precursor to the film too far uphill, by a mean 1.6 to 1.9 eV a molecule (47% to 57% of the mean size). Their spread doesn't show this error, and how it's shared among the steps is unknown.", "That check is of clean faces. Among spectators only two values were checked, water's binding among O on Ru and CO's barrier to burning among O on Rh (with 0.44 of a layer, against the measured 0.5), and the mean absolute error was 0.18 eV (20% of the mean size) in rev-vdW-DF2, 0.33 (37%) in r²SCAN+rVV10, 0.18 (21%) in optB88-vdW and 0.27 (30%) in RPBE. These are too few for a pass.", "A lower arrangement may exist. A fragment that is no step's reactant has seldom had such a start.", "Of 161 random states and tops on covered faces, a search twice as long from another seed found one lower by over 0.1 eV for 29 (18%), by 1.12 eV at most, and only a higher one for 25. It found one for 1 of the 2 that had none.", "In 14 random cases with no spin in the narrower cells, VASP's r²SCAN+rVV10 gave the saddles' heights over their two ends within 0.008 eV of this program's on average (1.0% of their mean size), and 0.04 eV at worst."], "outcome": "The top is a saddle that was converged on DFT's forces, with a negative curvature along its mode. DFT relaxations from its two sides gave the structures before and after it. Those could stop at 0.05 eV/Å, so either may be a shelf and no true minimum.", "top_above_the_reactants_eV": {"covered": {"rev-vdW-DF2": 0.04, "r²SCAN+rVV10": 0.02, "optB88-vdW": 0.07, "RPBE": -0.04, "range": "0.11 eV, of values near zero (0.05 eV without RPBE)"}, "clean": {"rev-vdW-DF2": 0.12, "r²SCAN+rVV10": 0.23, "optB88-vdW": 0.09, "RPBE": 0.09}}, "top_above_the_free_molecule_eV": {"covered": {"rev-vdW-DF2": -2.87, "r²SCAN+rVV10": -3.11, "optB88-vdW": -3.19, "RPBE": -0.56, "range": "2.63 eV, 108% of their mean size (0.32 eV without RPBE)", "signs": "agree"}, "clean": {"rev-vdW-DF2": -3.23, "r²SCAN+rVV10": -3.32, "optB88-vdW": -3.6, "RPBE": -1.15}}, "rise_of_the_top_from_the_clean_face_eV": {"rev-vdW-DF2": 0.36, "r²SCAN+rVV10": 0.2, "optB88-vdW": 0.4, "RPBE": 0.59, "range": "0.39 eV, 101% of their mean size (0.20 eV without RPBE)", "signs": "agree"}, "rates": {"about": "By transition-state theory, at kT/h over the highest in free energy of the top and the two sides, with no tunnelling, diffusion or count of equivalent paths. Where two fragments meet, a constant is per site, and is to be multiplied by both coverages. The adsorbate's atoms vibrate harmonically on a rigid slab, with imaginary modes and those under 50 cm⁻¹ raised to that, which understates the entropy of what is loosely bound. They leave out the layer's own vibrations and the entropy of its arrangements. The products apart have no energy here, so no rise to them is counted.", "°C": [200, 300, 400], "forward": {"rev-vdW-DF2_zero_point_change_to_the_top_eV": -0.01, "rev-vdW-DF2_prefactor_over_the_top_at_300_°C_per_s": "2.8e+12", "log10_rate_constant_per_s": {"rev-vdW-DF2": [12.1, 12.2, 12.3], "r²SCAN+rVV10": [12.4, 12.4, 12.4], "optB88-vdW": [11.8, 11.9, 12.0], "RPBE": [13.0, 12.9, 12.9], "range": [1.2, 1.0, 0.9], "range_without_RPBE": [0.6, 0.5, 0.4]}}, "from_the_gas": {"about": "Of an ideal gas that is trapped at every collision, and then either leaves or takes this step, on 15 sites a nm².", "collisions_per_site_and_s_at_10_Pa": [4200.0, 3800.0, 3500.0], "log10_chance_per_collision": {"rev-vdW-DF2": [0.0, 0.0, 0.0], "r²SCAN+rVV10": [0.0, 0.0, 0.0], "optB88-vdW": [0.0, 0.0, 0.0], "RPBE": [-0.8, -1.7, -2.3], "range": [0.8, 1.7, 2.3], "range_without_RPBE": [0.0, 0.0, 0.0]}}}, "in_rev-vdW-DF2": {"apart": {"Cu(hfac)(vtms)*": "Cu to 3 Al; O to 1 Al (×2); C to 1 Al"}, "along_the_path": {"before": {"eV_against_the_top_on_the_structures_mesh": -0.04, "parting_Cu1–O20_Å": 2.23, "bonded": "Cu to 3 Al; O to 1 Al (×2); C to 1 Al"}, "top": {"eV_against_the_top_on_the_structures_mesh": 0.0, "parting_Cu1–O20_Å": 2.28, "bonded": "Cu to 3 Al; O to 1 Al (×2); C to 1 Al"}, "after": {"eV_against_the_top_on_the_structures_mesh": -0.58, "parting_Cu1–O20_Å": 3.79, "bonded": "Cu to 4 Al; O to 1 Al (×2); C to 1 Al"}}, "at_the_top": {"bonds_to_the_slab_Å": {"Cu1–Al(l)": [2.42, 2.49, 2.9], "O20–Al(l)": [1.8], "C21–Al(l)": [2.11], "O25–Al(l)": [1.78]}, "own_bonds_Å": {"Cu1–C2": 2.18, "Cu1–C5": 2.16, "C2–C5": 1.38, "C5–Si7": 1.89, "Si7–C8": 1.88, "Si7–C12": 1.88, "Si7–C16": 1.88, "O20–C21": 1.44, "C21–C22": 1.48, "C22–C24": 1.35, "C24–O25": 1.34, "C24–C26": 1.52, "C26–F27": 1.36, "C26–F28": 1.35, "C26–F29": 1.36, "C21–C30": 1.53, "C30–F31": 1.36, "C30–F32": 1.36, "C30–F33": 1.37}, "bader_charge_e": -2.71, "bader_charges_e": {"Cu1": -0.23, "C2": -0.12, "C5": -0.72, "Si7": 2.79, "C8": -0.72, "C12": -0.72, "C16": -0.7, "O20": -1.31, "C21": 0.02, "C22": -0.05, "C24": 0.6, "O25": -1.36, "C26": 1.7, "F27": -0.64, "F28": -0.64, "F29": -0.62, "C30": 1.68, "F31": -0.66, "F32": -0.64, "F33": -0.62}, "work_function_eV": {"the_layer_alone": 4.29, "with_it": 4.41}, "wavenumbers_cm-1": "23 30 33 42 44 50 56 59 62 65 74 88 94 104 126 136 146 148 158 159 165 177 196 205 208 232 236 256 271 286 297 312 341 353 359 394 460 468 493 514 550 565 598 603 616 649 650 665 680 684 685 735 742 751 784 828 832 837 841 853 932 940 959 1021 1026 1033 1044 1080 1109 1148 1166 1233 1235 1238 1241 1244 1348 1349 1396 1397 1402 1407 1412 1418 1496 1616 2921 2925 2939 2988 2989 2991 3001 3007 3012 3020 3022 3086 3089", "structure_Å": "Cu1 0.00 0.00 3.77; C2 -0.64 1.44 5.27; H3 -1.69 1.69 5.08; H4 0.09 2.24 5.09; C5 -0.30 0.26 5.89; H6 0.76 0.16 6.18; Si7 -1.53 -0.90 6.74; C8 -1.23 -2.71 6.33; H9 -0.16 -2.95 6.33; H10 -1.65 -2.98 5.35; H11 -1.73 -3.34 7.08; C12 -3.27 -0.38 6.27; H13 -3.50 0.64 6.61; H14 -4.01 -1.06 6.73; H15 -3.43 -0.42 5.18; C16 -1.22 -0.63 8.57; H17 -1.35 0.42 8.86; H18 -1.91 -1.24 9.17; H19 -0.19 -0.93 8.85; O20 2.03 1.03 3.70; C21 3.29 0.92 4.38; C22 3.51 -0.29 5.21; H23 4.33 -0.19 5.92; C24 2.88 -1.49 5.21; O25 1.82 -1.88 4.50; C26 3.31 -2.56 6.20; F27 3.50 -3.76 5.58; F28 4.45 -2.27 6.86; F29 2.34 -2.77 7.14; C30 3.45 2.15 5.28; F31 3.27 3.31 4.60; F32 4.68 2.20 5.85; F33 2.54 2.17 6.30; Al(l) -1.27 -1.80 2.76; Al(l) 1.46 -2.31 2.81; Al(l) -0.58 0.38 1.37; Al(l) 1.81 1.70 2.05; Al(l) 4.68 0.83 2.80"}}, "notes": ["Where a top lies below the reactants or the products, the barrier is only the rise to the higher of those."], "doubts": ["Some of these results are doubtful; see the notes after them."], "notes_on_the_results": {"doubts": ["Cu(hfac)(vtms)* moves an atom of the slab or the layer by 0.9 Å, so it doesn't simply lie on the face as that was cut.", "In rev-vdW-DF2 1 of 4 starts of Cu(hfac)(vtms)* didn't stay as they were. The lowest of those became Cu(vtms)* + hfac*, 0.31 eV above the given state, which may be short-lived.", "On PET-MAD 16 of 112 starts of Cu(hfac)(vtms)* broke up, so it may split as it lands. Its state is only the lowest that stayed whole.", "On PET-MAD 40 of 112 starts of Cu(hfac)(vtms)* on the clean face broke up, so it may split as it lands. Its state is only the lowest that stayed whole.", "On a rigid slab the saddle has no imaginary mode, so its lowest one is left out of the rates.", "The top moves an atom of the slab or the layer by 0.83 Å, so it doesn't simply lie on the face as that was cut."]}, "run_times": ["a search for a fragment's layers with the learned potential PET-MAD (140 atoms): 4,751 s on 16 vCPUs (AMD EPYC).", "anneals by molecular dynamics, and relaxations with a learned potential, and not DFT (139 atoms): 157 s on one shared H100.", "relaxations with a learned potential, and not DFT (139 atoms): 3 s on one shared H100.", "rev-vdW-DF2 relaxation of a slab in our DFT code, 5 runs (139 atoms): 76 to 296 s each on 16 vCPUs (AMD EPYC, Intel Xeon).", "rev-vdW-DF2 single point on a slab in our DFT code, with a search for lower electronic states, 2 runs (139 atoms): 48 to 547 s each on 16 vCPUs (AMD EPYC, Intel Xeon).", "a search for a fragment's poses with the learned potential PET-MAD (172 atoms): 3,271 s on 16 vCPUs (Intel Xeon).", "a search for a step's saddles with the learned potential PET-MAD (172 atoms): 2,629 s on 16 vCPUs (AMD EPYC).", "rev-vdW-DF2 search for a saddle and its ends in our DFT code, with the learned potential PET-MAD choosing the steps (172 atoms): 1,762 s on 16 vCPUs (Intel Xeon).", "a run of our DFT code that needed more memory, 2 runs (139 to 172 atoms): 433 to 552 s each on 16 vCPUs (Intel Xeon).", "rev-vdW-DF2 single point on a slab in our DFT code, with a search for lower electronic states, 2 runs (139 to 172 atoms): 173 to 211 s each on 32 vCPUs (AMD EPYC, Intel Xeon).", "r²SCAN+rVV10 single point on a slab in our DFT code, with a search for lower electronic states, 2 runs (139 to 172 atoms): 388 to 409 s each on 16 vCPUs (AMD EPYC, Intel Xeon).", "optB88-vdW single point on a slab in our DFT code, with a search for lower electronic states, 2 runs (139 to 172 atoms): 80 to 271 s each on 16 vCPUs (AMD EPYC, Intel Xeon).", "RPBE single point on a slab in our DFT code, with a search for lower electronic states, 2 runs (139 to 172 atoms): 129 to 186 s each on 16 vCPUs (AMD EPYC, Intel Xeon).", "rev-vdW-DF2 force constants of an adsorbate by finite differences in our DFT code, 6 runs (172 atoms): 1,336 to 3,448 s each on 16 vCPUs (AMD EPYC, Intel Xeon)."]}